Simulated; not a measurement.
{"title": "Selective deposition: binding and first reactions of HfCp₂Cl₂ [dichlorobis(cyclopentadienyl)hafnium] on methylated amorphous SiO₂ (a model of SiOCH), with 2.8 Si–CH₃ and 1.4 OH per nm²", "notation": "A star marks what is bound to the surface. Cp is cyclopentadienyl.", "series": [{"series": "Selective deposition: HfCp₂Cl₂ [dichlorobis(cyclopentadienyl)hafnium] on each surface", "what_changes": "the surface"}, {"series": "Selective deposition: each precursor on methylated amorphous SiO₂ (a model of SiOCH), with 2.8 Si–CH₃ and 1.4 OH per nm²", "what_changes": "the precursor"}], "method": {"slab": "The slab was cut from a glass that the learned potential PET-MAD-S 1.6 quenched from the melt, and that r²SCAN+rVV10 relaxed to zero stress. Its lower part is held, and the cut bonds there are capped with H or OH. That potential chose which silanols to condense, and CH₃ then took the place of four of the six OH that were left. One OH lies in the open, and the other is sheltered, on a Si that also bears a CH₃. r²SCAN+rVV10 relaxed that, and found none of a learned potential's annealed forms lower. For this record DFT relaxed all but the 34 held atoms of the slab's 109 (Si₂₉C₄H₂₀O₅₆), in a periodic cell of 12.05 by 12.04 Å at 91° (1.45 nm²) that is 32.5 Å high.", "dft": "Plane-wave PAW DFT, with a cutoff of 540 eV (around which the plane waves fade out), the Γ point alone, Gaussian smearing of 0.01 eV and a dipole correction. Each gas is one molecule in a box, at the same cutoff. Structures were converged on r²SCAN+rVV10's own forces, to 0.03 eV/Å unless a doubt says otherwise, by our optimiser, in which a learned potential only chooses the next point. Each energy is then a single point with a search for lower electronic states, magnetic ones included. The values in HSE06-D3(BJ), optB88-vdW, rev-vdW-DF2 and ωB97M-V are such single points on r²SCAN+rVV10's structures, and not those methods' own minima or saddles.", "search_for_poses": "Poses of the whole molecule were proposed by the learned potential PET-MAD-S 1.6.0 and another learned potential, from 240 starts and by brief heating. DFT relaxed 6 of the lowest. The bound state is the lowest that stayed whole, of those and of the reactions' own starts, and a lower one may exist.", "search_for_reactions": "The sorts of reaction were chosen by rule, from the molecule's groups and the face's sites. Each was searched with the potential PET-MAD (PET-MAD-S 1.6, learned from r²SCAN without spin), with D3(BJ) added, from many docked starts at a few sites of each kind and from the lowest poses, by climbing from half-made bonds and by driving them. A second search with a learned potential proposed further paths. DFT followed the likeliest paths of the likeliest sorts, going by their tops and by how firmly their products are held. A product is its own path's, and a lower one may lie at another site. A saddle has a negative curvature in DFT, and was followed down on both sides. No barrier was searched for between the gas, the bound state and a path's own start. A lower path, or another reaction altogether, may exist.", "warnings": "The optimiser's points go through the program's interface for dynamics, which can warn of a trajectory's energy whenever the search jumps to an unrelated structure. A real change of electronic state at a given structure shows against its single point, and is then listed as a doubt.", "states": "All of these are r²SCAN+rVV10's, unless a key names another method. An atom's number is its place in the cell, and a bonded neighbour is any atom within about 1.3 times the sum of the covalent radii, which at a saddle can be a mere contact. Energies count from the surface before the step, with any arriving gas far away. An imaginary wavenumber is from DFT's curvature along a direction that the optimiser's model gave, so its size is a lower limit. A slab's gap and edges are those of the whole thin slab at its k-points, surface states and underside included, so they aren't the material's own. Where a molecule has no bound empty level, its LUMO is a state of its box. The dipole is the whole cell's, and is positive where its positive end is on top. Lists of vibrations hold the other atoms still, and so can give a smaller imaginary one. Positions are those of the molecule and the atoms that hold it, with the vacuum along +z."}, "known_errors": ["This method's transition states missed our check against measurements: r²SCAN+rVV10 put 18 of 19, mostly of small molecules on silicon and metals, lower against the gas than experiments do, and was off by 0.38 eV on average (76% of their mean size, or 3.7 decades in a rate at 250 °C), and rev-vdW-DF2 by 0.30 eV (59%). A second check judged r²SCAN+rVV10's mean errors by pass marks that we fixed beforehand. Its measurements are mostly of small molecules, and its desorptions mostly of weakly bound ones, near 200 K. The 55 free-energy barriers to desorption from metals were 22% off, mostly too high, which passes, but is no better than guessing one value for all (rev-vdW-DF2 was 30% off, mostly too low, and misses). Without Au and Ag r²SCAN+rVV10's error is 32%, which would miss. The 31 on bare oxides and graphite were 18% off, which passes (rev-vdW-DF2 was 29% off, and misses). The 20 prefactors of desorption were 1.5 decades off, mostly too high, which only just passes, but is no better than guessing one value for all. The 16 free-energy barriers to a first reaction on metals were 26% off, mostly too low, which misses (rev-vdW-DF2 was 26% off, mostly too low, and misses). The 14 free-energy barriers to a layer's decomposition on metals were 51% off, mostly too high, which misses, and is no better than guessing one value for all (rev-vdW-DF2 was 50% off, and misses). The worst was four times too high, in a perfect layer that left its fragments no free site, and 3 more layers gave no value. The 10 chances that a precursor reacts at a collision were 4.2 decades off, too high in 8, which misses, and is no better than guessing one value for all (rev-vdW-DF2 was 4.0 decades off, too high in 8, and misses). About half of those references are our estimates from the dose that saturates a face, whereas the calculation is for its best site. The 12 chances that H₂ or CH₄ reacts at a collision with a metal were 1.6 decades off, too high in 12, which passes (rev-vdW-DF2 was 1.0 decades off, too high in 10, and passes). The 43 full layers' densities were 27% off, which misses. On metals the outcome was right for 42 of 43 molecules that react on heating, and 18 of 27 that leave whole, which misses. Another 5 of its slowest cases hadn't ended. No rate was checked for a precursor of Mo, Ru or Hf, on a native oxide, or for any precursor on a layer.", "In r²SCAN+rVV10, 39 bound states moved by 0.02 eV on average (1% of the binding), and by 0.2 eV at most. The tops of 34 fastest reactions moved by 0.11 eV (11% of the barrier): four were lower by 0.1 to 0.5 eV, and three were higher, the worst by 0.8 and 1.2 eV. Once a slower reaction's top fell by 0.5 eV, which made it the fastest. Both searches share their potentials and their rules for sites, so they can miss the same path.", "Outside the rates, energies are electronic ones, extrapolated to no smearing, with no zero-point, thermal or entropy terms and no spin–orbit coupling. They hold for this slab and coverage, and the slab's size wasn't varied for this case.", "The face is one ideal slab, without steps, defects or impurities other than any that its description names, and it carries one such molecule in each cell.", "These are calculated steps on ideal slabs, and no forecast of whether or where a film grows, even where the methods agree. A rule that we built on such steps called 22 of 50 published cases of selective deposition rightly (44%), where always saying “no selectivity” gets 25.", "The SiOCH slab may not be in its lowest form. "], "doubts": ["This is one patch of 1.5 nm² of one glass, whose sites differ from each other and from other patches'. It has strained small rings, and hollows about 5 Å deep. Its methyls are all on top, where a real low-k film also has them inside, and often pores."], "binding": {"value": {"quantity": "adsorption energy, which is negative where it binds. With its sign turned it's the barrier to desorption, if none lies in the way of adsorption", "eV": {"r²SCAN+rVV10": -0.89, "HSE06-D3(BJ)": -1.05, "optB88-vdW": -1.07, "rev-vdW-DF2": -0.81, "ωB97M-V": -0.97}, "agreement": "The slab's 5 methods with dispersion agree on the sign, and span 0.26 eV, or 29% of r²SCAN+rVV10's value."}, "relaxed_poses_above_the_lowest_in_r²SCAN+rVV10_eV": "0.00, 0.04, 0.05, 0.20, 0.20, 0.21. These are the relaxations' own energies, before any search for a lower magnetic state.", "held_by": "1 hydrogen bond between its Cl and the face's H", "shortest_distances_Å": {"its Cl to the face's H": 2.12}, "states": {"the surface alone": {"bonded_neighbours_Å": {"O77": "Si69 1.61, Si74 1.62", "H107": "O106 0.96"}, "bader_charges_e": {"O77": -1.68, "H107": 0.61}, "gap_eV": {"r²SCAN+rVV10": 6.29, "HSE06-D3(BJ)": 7.33}, "band_edges_from_the_vacuum_eV": {"r²SCAN+rVV10": {"highest_filled": -7.73, "lowest_empty": -1.43}, "HSE06-D3(BJ)": {"highest_filled": -8.57, "lowest_empty": -1.24}}, "dipole_e_Å": -0.13}, "the free molecule": {"bonded_neighbours_Å": {"Hf110": "Cl132 2.40, Cl131 2.40, 10 C at 2.48 to 2.53", "H128": "C123 1.08", "Cl131": "Hf110 2.40"}, "bader_charges_e": {"Hf110": 2.25, "H128": 0.05, "Cl131": -0.67}, "homo_lumo_gap_eV": {"r²SCAN+rVV10": 3.87, "HSE06-D3(BJ)": 4.66}}, "the bound molecule": {"bonded_neighbours_Å": {"O77": "Si69 1.62, Si74 1.63", "H107": "O106 0.97", "Hf110": "Cl132 2.40, Cl131 2.44, 10 C at 2.48 to 2.52", "H128": "C123 1.08", "Cl131": "Hf110 2.44"}, "bader_charges_e": {"O77": -1.68, "H107": 0.63, "Hf110": 2.25, "H128": 0.09, "Cl131": -0.67, "sum over the atoms from the gas": 0.04}, "gap_eV": {"r²SCAN+rVV10": 3.78, "HSE06-D3(BJ)": 4.59}, "dipole_e_Å": -0.28}}, "vibrations": {"method": "r²SCAN+rVV10, harmonic, with imaginary wavenumbers written as negative", "moving_atoms": "C10H11Cl2Hf", "zero_point_energy_less_the_reactants_eV": 0.03, "wavenumbers_per_cm": [3408, 3255, 3253, 3246, 3241, 3239, 3235, 3229, 3227, 3221, 3216, 1473, 1470, 1465, 1464, 1397, 1393, 1393, 1387, 1286, 1285, 1152, 1150, 1091, 1089, 1085, 1082, 1042, 1040, 1035, 1030, 950, 939, 936, 929, 891, 868, 863, 861, 860, 858, 846, 842, 840, 830, 823, 630, 629, 625, 618, 544, 333, 312, 309, 301, 288, 283, 263, 248, 179, 157, 156, 136, 121, 75, 70, 64, 50, 38, 32, 25, 13]}, "positions_Å": "Si69 18.20 -0.79 14.40; Si74 19.42 1.87 14.89; O77 18.25 0.73 14.94; O106 11.12 0.95 15.87; H107 11.61 0.23 16.32; Hf110 14.58 0.38 18.44; C111 16.79 -0.03 19.49; C112 15.89 -0.85 20.21; C113 15.39 -1.83 19.32; C114 16.01 -1.64 18.06; C115 16.88 -0.53 18.17; H116 17.34 0.81 19.90; H117 15.59 -0.72 21.23; H118 14.64 -2.57 19.55; H119 15.81 -2.21 17.16; H120 17.48 -0.13 17.37; C121 14.48 2.87 18.32; C122 15.74 2.48 17.82; C123 15.53 1.77 16.60; C124 14.14 1.74 16.37; C125 13.48 2.39 17.43; H126 14.30 3.40 19.24; H127 16.69 2.69 18.27; H128 16.29 1.35 15.96; H129 13.65 1.26 15.53; H130 12.42 2.49 17.55; Cl131 12.93 -1.05 17.35; Cl132 13.28 0.84 20.40"}, "reactions": [{"sort": "exchange of its Cl with the face's O–H", "equation": "O–H* + HfCp₂Cl₂ → O–Hf(C₅H₅)₂Cl* + HCl", "reacting_bonds": {"where_the_path's_search_began": "at an OH bonded to one Si, with that group's own hydrogen", "bonds_to_form": ["H107–Cl131", "Hf110–O106"], "bonds_to_break": ["O106–H107"], "bonds_free_to_break_or_stay": ["Hf110–Cl131"]}, "outcome": "Two saddles were found on the path. The product has a lower form, which a learned potential found and DFT relaxed, and the way to it wasn't calculated.", "values": [{"quantity": "barrier, from the bound molecule to the highest saddle", "eV": {"r²SCAN+rVV10": 0.64, "HSE06-D3(BJ)": 0.69, "optB88-vdW": 0.66, "rev-vdW-DF2": 0.68, "ωB97M-V": 0.68}, "agreement": "The slab's 5 methods with dispersion span 0.05 eV, or 8% of r²SCAN+rVV10's value."}, {"quantity": "energy of the highest saddle, from the reactants apart", "eV": {"r²SCAN+rVV10": -0.25, "HSE06-D3(BJ)": -0.36, "optB88-vdW": -0.41, "rev-vdW-DF2": -0.14, "ωB97M-V": -0.29}, "agreement": "The slab's 5 methods with dispersion agree on the sign, and span 0.27 eV, or 108% of r²SCAN+rVV10's value."}, {"quantity": "reaction energy with all the products on the surface, from the reactants apart", "eV": {"r²SCAN+rVV10": -0.59, "HSE06-D3(BJ)": -0.68, "optB88-vdW": -0.81, "rev-vdW-DF2": -0.49, "ωB97M-V": -0.69}, "agreement": "The slab's 5 methods with dispersion agree on the sign, and span 0.32 eV, or 54% of r²SCAN+rVV10's value."}, {"quantity": "reaction energy with the by-product in the gas, from the reactants apart", "eV": {"r²SCAN+rVV10": -0.15, "HSE06-D3(BJ)": -0.24, "optB88-vdW": -0.31, "rev-vdW-DF2": -0.09, "ωB97M-V": -0.26}, "agreement": "The slab's 5 methods with dispersion agree on the sign, and span 0.22 eV, or 147% of r²SCAN+rVV10's value."}, {"quantity": "the same, with the product in its settled form", "eV": {"r²SCAN+rVV10": -0.26, "HSE06-D3(BJ)": -0.38, "optB88-vdW": -0.49, "rev-vdW-DF2": -0.24, "ωB97M-V": -0.37}, "agreement": "The slab's 5 methods with dispersion agree on the sign, and span 0.25 eV, or 96% of r²SCAN+rVV10's value."}, {"quantity": "desorption energy of the by-product, which includes the surface's relaxation afterwards, with no barrier searched for", "eV": {"r²SCAN+rVV10": 0.45, "HSE06-D3(BJ)": 0.45, "optB88-vdW": 0.5, "rev-vdW-DF2": 0.4, "ωB97M-V": 0.43}, "agreement": "The slab's 5 methods with dispersion agree on the sign, and span 0.10 eV, or 22% of r²SCAN+rVV10's value."}], "states": [{"state": "the path's start", "is": "a minimum", "energy_eV": -0.66, "lengths_Å": {"H107–Cl131": 2.2, "Hf110–O106": 4.01, "O106–H107": 0.97, "Hf110–Cl131": 2.43}, "bonded_neighbours_Å": {"O106": "H107 0.97, Si71 1.61", "H107": "O106 0.97", "Hf110": "Cl132 2.39, Cl131 2.43, 10 C at 2.47 to 2.53", "Cl131": "Hf110 2.43"}, "bader_charges_e": {"O106": -1.47, "H107": 0.62, "Hf110": 2.25, "Cl131": -0.66, "sum over the atoms from the gas": 0.04}, "gap_eV": {"r²SCAN+rVV10": 3.76, "HSE06-D3(BJ)": 4.56}, "dipole_e_Å": 0.52}, {"state": "saddle 1", "is": "a saddle", "energy_eV": -0.3, "lengths_Å": {"H107–Cl131": 2.11, "Hf110–O106": 2.83, "O106–H107": 0.97, "Hf110–Cl131": 2.51}, "angles_deg": {"O106–H107–Cl131": 130, "Hf110–Cl131–H107": 79, "H107–O106–Hf110": 88, "Cl131–Hf110–O106": 64}, "imaginary_wavenumber_per_cm": 26, "bonded_neighbours_Å": {"O106": "H107 0.97, Si71 1.63", "H107": "O106 0.97", "Hf110": "Cl132 2.45, Cl131 2.51, 10 C at 2.47 to 2.58", "Cl131": "Hf110 2.51"}, "bader_charges_e": {"O106": -1.48, "H107": 0.62, "Hf110": 2.27, "Cl131": -0.69}, "gap_eV": {"r²SCAN+rVV10": 4.14, "HSE06-D3(BJ)": 4.94}, "dipole_e_Å": 0.27}, {"state": "intermediate 1", "is": "a minimum", "energy_eV": -0.43, "lengths_Å": {"H107–Cl131": 2.03, "Hf110–O106": 2.31, "O106–H107": 0.99, "Hf110–Cl131": 2.62}}, {"state": "saddle 2", "is": "a saddle", "energy_eV": -0.25, "lengths_Å": {"H107–Cl131": 1.68, "Hf110–O106": 2.17, "O106–H107": 1.09, "Hf110–Cl131": 3.27}, "angles_deg": {"O106–H107–Cl131": 158, "Hf110–Cl131–H107": 50, "H107–O106–Hf110": 96, "Cl131–Hf110–O106": 56}, "imaginary_wavenumber_per_cm": 62, "bonded_neighbours_Å": {"O106": "H107 1.09, Si71 1.64, Hf110 2.17", "H107": "O106 1.09, Cl131 1.68", "Hf110": "O106 2.17, Cl132 2.43, 10 C at 2.46 to 2.52", "Cl131": "H107 1.68"}, "bader_charges_e": {"O106": -1.5, "H107": 0.59, "Hf110": 2.31, "Cl131": -0.7}, "gap_eV": {"r²SCAN+rVV10": 3.65, "HSE06-D3(BJ)": 4.49}, "dipole_e_Å": 0.3}, {"state": "the path's end", "is": "a minimum", "energy_eV": -0.59, "lengths_Å": {"H107–Cl131": 1.32, "Hf110–O106": 2.03, "O106–H107": 1.74, "Hf110–Cl131": 4.11}, "bonded_neighbours_Å": {"O106": "Si71 1.61, Hf110 2.03", "H107": "Cl131 1.32", "Hf110": "O106 2.03, Cl132 2.40, 10 C at 2.47 to 2.53", "Cl131": "H107 1.32"}, "bader_charges_e": {"O106": -1.51, "H107": 0.38, "Hf110": 2.33, "Cl131": -0.42}, "gap_eV": {"r²SCAN+rVV10": 3.93, "HSE06-D3(BJ)": 4.76}, "dipole_e_Å": 0.37}, {"state": "the surface after the step", "is": "a minimum", "lengths_Å": {"Hf110–O106": 1.99}, "bonded_neighbours_Å": {"O106": "Si71 1.60, Hf110 1.99", "Hf110": "O106 1.99, Cl132 2.42, 10 C at 2.47 to 2.54"}, "bader_charges_e": {"O106": -1.52, "Hf110": 2.34}, "gap_eV": {"r²SCAN+rVV10": 4.06, "HSE06-D3(BJ)": 4.88}, "band_edges_from_the_vacuum_eV": {"r²SCAN+rVV10": {"highest_filled": -5.74, "lowest_empty": -1.68}, "HSE06-D3(BJ)": {"highest_filled": -6.17, "lowest_empty": -1.29}}, "dipole_e_Å": 0.28}, {"state": "the leaving gas", "is": "a molecule of HCl", "lengths_Å": {"H107–Cl131": 1.28}, "bonded_neighbours_Å": {"H107": "Cl131 1.28", "Cl131": "H107 1.28"}, "bader_charges_e": {"H107": 0.29, "Cl131": -0.29}, "homo_lumo_gap_eV": {"r²SCAN+rVV10": 7.77, "HSE06-D3(BJ)": 8.29}}, {"state": "the settled product", "bonded_neighbours_Å": {"O106": "Si71 1.59, Hf110 1.97", "Hf110": "O106 1.97, Cl132 2.40, 10 C at 2.49 to 2.53"}, "bader_charges_e": {"O106": -1.52, "Hf110": 2.35}, "gap_eV": {"r²SCAN+rVV10": 4.09, "HSE06-D3(BJ)": 4.9}, "dipole_e_Å": 0.14}], "vibrations_at_its_top": {"method": "r²SCAN+rVV10, harmonic, with imaginary wavenumbers written as negative", "moving_atoms": "C10H11Cl2HfO", "zero_point_energy_less_the_reactants_eV": -0.03, "wavenumbers_per_cm": [3270, 3262, 3259, 3245, 3239, 3234, 3230, 3225, 3221, 3216, 1753, 1476, 1474, 1467, 1464, 1400, 1398, 1392, 1391, 1292, 1287, 1182, 1154, 1151, 1096, 1093, 1091, 1087, 1048, 1044, 1037, 1034, 937, 936, 927, 925, 864, 863, 862, 860, 860, 846, 841, 838, 834, 828, 820, 762, 628, 625, 622, 619, 472, 319, 310, 305, 293, 282, 268, 257, 249, 177, 171, 157, 148, 132, 120, 94, 73, 66, 51, 37, 36, 16, -66]}, "positions_Å": {"saddle 2": "Si71 10.29 0.70 14.49; O106 11.24 0.90 15.83; H107 12.22 1.36 15.69; Hf110 11.44 0.55 17.96; C111 11.87 -1.66 19.06; C112 12.21 -1.81 17.69; C113 13.32 -0.99 17.42; C114 13.65 -0.30 18.61; C115 12.77 -0.74 19.63; H116 11.05 -2.14 19.56; H117 11.69 -2.44 16.97; H118 13.80 -0.85 16.47; H119 14.45 0.42 18.71; H120 12.78 -0.42 20.66; C121 10.71 1.66 20.06; C122 11.98 2.20 19.74; C123 11.85 2.94 18.55; C124 10.50 2.87 18.13; C125 9.79 2.10 19.08; H126 10.47 1.04 20.91; H127 12.89 2.07 20.30; H128 12.65 3.44 18.02; H129 10.09 3.31 17.23; H130 8.75 1.84 19.03; Cl131 13.74 1.94 16.09; Cl132 9.29 -0.56 17.71", "the surface after the step": "Si71 10.27 0.71 14.55; O106 11.00 0.85 15.96; Hf110 10.90 0.42 17.90; C111 11.17 -1.90 18.83; C112 11.36 -1.99 17.43; C113 12.54 -1.29 17.11; C114 13.06 -0.72 18.30; C115 12.21 -1.12 19.37; H116 10.34 -2.32 19.38; H117 10.72 -2.50 16.73; H118 12.95 -1.14 16.13; H119 13.95 -0.13 18.38; H120 12.34 -0.87 20.41; C121 10.73 1.78 20.01; C122 12.03 1.99 19.50; C123 11.91 2.67 18.26; C124 10.53 2.91 18.03; C125 9.81 2.37 19.11; H126 10.48 1.28 20.94; H127 12.95 1.68 19.95; H128 12.72 2.94 17.60; H129 10.11 3.36 17.15; H130 8.74 2.35 19.21; Cl132 8.59 -0.27 18.01"}}, {"sort": "exchange of its C₅H₅ with the face's O–H", "equation": "O–H* + HfCp₂Cl₂ → O–Hf(C₅H₅)Cl₂* + CpH", "reacting_bonds": {"where_the_path's_search_began": "at an OH bonded to one Si, with that group's own hydrogen", "bonds_to_form": ["H107–C121", "Hf110–O106"], "bonds_to_break": ["O106–H107"], "bonds_free_to_break_or_stay": ["Hf110–C121", "Hf110–C122", "Hf110–C123", "Hf110–C124", "Hf110–C125"]}, "outcome": "Two saddles were found on the path. DFT relaxed another start at this site to a minimum with the by-product still adsorbed, and that gives the products on the surface. No way to it was joined. The by-product was then taken away and the rest relaxed by DFT, with no saddle for its leaving searched for.", "doubts": ["Some of these results are doubtful; see the notes after them."], "values": [{"quantity": "barrier, from the bound molecule to the highest saddle", "eV": {"r²SCAN+rVV10": 1.21, "HSE06-D3(BJ)": 1.33, "optB88-vdW": 1.13, "rev-vdW-DF2": 1.2, "ωB97M-V": 1.39}, "agreement": "The slab's 5 methods with dispersion span 0.26 eV, or 21% of r²SCAN+rVV10's value."}, {"quantity": "energy of the highest saddle, from the reactants apart", "eV": {"r²SCAN+rVV10": 0.32, "HSE06-D3(BJ)": 0.29, "optB88-vdW": 0.06, "rev-vdW-DF2": 0.39, "ωB97M-V": 0.42}, "agreement": "The slab's 5 methods with dispersion agree on the sign, and span 0.36 eV, or 112% of r²SCAN+rVV10's value."}, {"quantity": "reaction energy with all the products on the surface, from the reactants apart", "eV": {"r²SCAN+rVV10": -1.16, "HSE06-D3(BJ)": -1.4, "optB88-vdW": -1.64, "rev-vdW-DF2": -1.15, "ωB97M-V": -1.24}, "agreement": "The slab's 5 methods with dispersion agree on the sign, and span 0.49 eV, or 42% of r²SCAN+rVV10's value."}, {"quantity": "reaction energy with the by-product in the gas, from the reactants apart", "eV": {"r²SCAN+rVV10": -0.56, "HSE06-D3(BJ)": -0.69, "optB88-vdW": -0.84, "rev-vdW-DF2": -0.6, "ωB97M-V": -0.56}, "agreement": "The slab's 5 methods with dispersion agree on the sign, and span 0.28 eV, or 50% of r²SCAN+rVV10's value."}, {"quantity": "desorption energy of the by-product, which includes the surface's relaxation afterwards, with no barrier searched for", "eV": {"r²SCAN+rVV10": 0.6, "HSE06-D3(BJ)": 0.71, "optB88-vdW": 0.8, "rev-vdW-DF2": 0.55, "ωB97M-V": 0.68}, "agreement": "The slab's 5 methods with dispersion agree on the sign, and span 0.25 eV, or 42% of r²SCAN+rVV10's value."}], "states": [{"state": "saddle 2", "is": "a saddle", "energy_eV": 0.32, "lengths_Å": {"H107–C121": 1.39, "Hf110–O106": 2.16, "O106–H107": 1.27, "Hf110–C121": 3.69, "Hf110–C122": 3.09, "Hf110–C123": 2.52, "Hf110–C124": 3.03, "Hf110–C125": 3.71}, "angles_deg": {"O106–H107–C121": 166, "Hf110–C121–H107": 42, "H107–O106–Hf110": 107, "C121–Hf110–O106": 45, "C122–Hf110–O106": 62, "C123–Hf110–O106": 82, "C124–Hf110–O106": 74, "C125–Hf110–O106": 54}, "imaginary_wavenumber_per_cm": 1044, "bonded_neighbours_Å": {"O106": "Si71 1.64, Hf110 2.16", "H107": "C121 1.39", "Hf110": "O106 2.16, Cl132 2.37, Cl131 2.40, C112 2.46, C113 2.47, C111 2.49, C114 2.51, C115 2.51, C123 2.52", "C121": "H126 1.08, H107 1.39, C122 1.43, C125 1.44", "C122": "H127 1.08, C123 1.40, C121 1.43", "C123": "H128 1.08, C122 1.40, C124 1.44, Hf110 2.52", "C124": "H129 1.08, C125 1.37, C123 1.44", "C125": "H130 1.08, C124 1.37, C121 1.44"}, "bader_charges_e": {"O106": -1.49, "H107": 0.46, "Hf110": 2.38, "C121": -0.2, "C122": -0.07, "C123": -0.26, "C124": -0.09, "C125": -0.05}, "gap_eV": {"r²SCAN+rVV10": 3.25, "HSE06-D3(BJ)": 4.02}, "dipole_e_Å": -0.12}, {"state": "the products together on the surface", "bonded_neighbours_Å": {"O106": "Si71 1.61, Hf110 1.93", "H107": "C121 1.10", "Hf110": "O106 1.93, Cl132 2.35, Cl131 2.35, C111 2.48, C115 2.48, C114 2.49, C112 2.49, C113 2.50", "C121": "H126 1.10, H107 1.10, C125 1.49, C122 1.49", "C122": "H127 1.08, C123 1.35, C121 1.49", "C123": "H128 1.08, C122 1.35, C124 1.46", "C124": "H129 1.08, C125 1.35, C123 1.46", "C125": "H130 1.08, C124 1.35, C121 1.49"}, "bader_charges_e": {"O106": -1.48, "H107": 0.04, "Hf110": 2.42, "C121": 0.01, "C122": -0.06, "C123": -0.06, "C124": -0.05, "C125": -0.03}, "gap_eV": {"r²SCAN+rVV10": 3.27, "HSE06-D3(BJ)": 4.06}, "dipole_e_Å": -0.09}, {"state": "the product without its by-product", "bonded_neighbours_Å": {"O106": "Si71 1.61, Hf110 1.93", "Hf110": "O106 1.93, Cl132 2.34, Cl131 2.35, C111 2.48, C115 2.49, C114 2.49, C112 2.49, C113 2.49"}, "bader_charges_e": {"O106": -1.48, "Hf110": 2.42}, "gap_eV": {"r²SCAN+rVV10": 4.85, "HSE06-D3(BJ)": 5.67}, "dipole_e_Å": -0.08}], "notes_on_the_results": {"doubts": ["Another proposed path, which might be lower, came to nothing in DFT. It reacted in another way first."]}}], "rates": {"about": "Rates are by transition-state theory, from each named method's energies on r²SCAN+rVV10's structures, with a value for each temperature. The spread is the range of the methods' logarithms. rev-vdW-DF2 and optB88-vdW are close kin, so their agreement shows little. Gases are ideal, with their translation, rigid rotation, symmetry number and spin. Calculated vibrations are r²SCAN+rVV10's harmonic ones, of the whole molecule and of the surface's light atoms that it engages. A small imaginary one counts as real, and any under 50 cm⁻¹ is raised to that. Estimated vibrations come from a rule of ours, which turns a gas's rigid motions into soft vibrations and is fitted to calculated ones, so their prefactors are only typical ones. On 919 calculated states, most of them outside that fit, it misses the free energy's thermal part by 12% on average (about 13-fold in a rate at 280 °C), and by far more with bulky ligands, so it's shifted to match a like calculated state where there is one. Every site is taken to cover 0.2 nm², to match the calculated one, to ignore its neighbours and to trap each molecule that strikes it while it's empty. Desorption follows from that by detailed balance. “At once” marks a constant over kT/h, about 10¹³ s⁻¹, where this theory fails and no spread is given. A reaction's rate is how fast an unreacted site is converted for good, if that were its only reaction. A product can fall back until its by-product leaves, or until a further step uses it up, which is assumed to take a second. Only the time that a site spends unreacted is counted, so a rate can exceed that step's. The rate includes the wait for a molecule, so it can't exceed the collisions, and methods that all reach that limit may still differ on the barrier. Tunnelling, other conformers and a weakly bound molecule's free gliding are left out, so the spread isn't the whole error. These are single steps on an ideal face, and not rates of growth.", "celsius": [150, 250, 350, 450], "gas_pressure_Pa": 10, "log10_collisions_with_a_site_per_second": [4.1, 4.1, 4.0, 4.0], "the_whole_molecule": {"vibrations": "calculated", "entropy_of_adsorption_J_per_mol_K_at_250_C_and_1_bar": -200, "desorption": {"log10_prefactor_per_second_at_250_C": 18.3, "arrhenius_activation_energy_eV_at_250_C": {"r²SCAN+rVV10": 0.79, "rev-vdW-DF2": 0.71, "optB88-vdW": 0.97, "HSE06-D3(BJ)": 0.94, "ωB97M-V": 0.86}, "log10_rate_constant_per_second": {"r²SCAN+rVV10": [8.9, 10.7, 11.9, 12.8], "rev-vdW-DF2": [9.9, 11.5, 12.6, "at once"], "optB88-vdW": [6.7, 9.0, 10.5, 11.5], "HSE06-D3(BJ)": [7.1, 9.3, 10.7, 11.7], "ωB97M-V": [8.0, 10.0, 11.3, 12.2], "spread": [3.2, 2.5, 2.1, null]}}, "log10_share_of_sites_taken_if_it_did_not_react": {"r²SCAN+rVV10": [-4.8, -6.6, -7.9, -8.8], "rev-vdW-DF2": [-5.7, -7.4, -8.5, -9.3], "optB88-vdW": [-2.6, -4.9, -6.4, -7.5], "HSE06-D3(BJ)": [-3.0, -5.2, -6.7, -7.7], "ωB97M-V": [-3.9, -5.9, -7.3, -8.2], "spread": [3.1, 2.5, 2.1, 1.8]}}, "reactions": [{"equation": "O–H* + HfCp₂Cl₂ → O–Hf(C₅H₅)₂Cl* + HCl", "vibrations": "calculated", "over_its_transition_state_from_the_bound_molecule": {"log10_prefactor_per_second_at_250_C": 11.7, "arrhenius_activation_energy_eV_at_250_C": {"r²SCAN+rVV10": 0.56, "rev-vdW-DF2": 0.6, "optB88-vdW": 0.59, "HSE06-D3(BJ)": 0.61, "ωB97M-V": 0.6}, "log10_rate_constant_per_second": {"r²SCAN+rVV10": [5.0, 6.3, 7.2, 7.8], "rev-vdW-DF2": [4.6, 6.0, 6.9, 7.6], "optB88-vdW": [4.8, 6.1, 7.0, 7.7], "HSE06-D3(BJ)": [4.4, 5.8, 6.8, 7.5], "ωB97M-V": [4.6, 6.0, 6.9, 7.6], "spread": [0.6, 0.5, 0.4, 0.3]}}, "log10_reverse_rate_constant_per_second": {"r²SCAN+rVV10": [7.4, 8.2, 8.7, 9.1], "rev-vdW-DF2": [7.3, 8.1, 8.6, 9.0], "optB88-vdW": [6.8, 7.7, 8.3, 8.7], "HSE06-D3(BJ)": [7.6, 8.3, 8.8, 9.2], "ωB97M-V": [6.7, 7.6, 8.2, 8.7], "spread": [0.9, 0.7, 0.6, 0.5]}, "desorption_of_its_by_product": {"log10_prefactor_per_second_at_250_C": 15.3, "arrhenius_activation_energy_eV_at_250_C": {"r²SCAN+rVV10": 0.37, "rev-vdW-DF2": 0.33, "optB88-vdW": 0.42, "HSE06-D3(BJ)": 0.37, "ωB97M-V": 0.35}, "log10_rate_constant_per_second": {"r²SCAN+rVV10": [10.8, 11.7, 12.3, 12.7], "rev-vdW-DF2": [11.4, 12.1, 12.6, 13.0], "optB88-vdW": [10.2, 11.2, 11.9, 12.3], "HSE06-D3(BJ)": [10.8, 11.7, 12.2, 12.6], "ωB97M-V": [11.0, 11.8, 12.4, 12.8], "spread": [1.2, 0.9, 0.7, 0.7]}}, "log10_chance_that_a_colliding_molecule_reacts_before_it_leaves": {"r²SCAN+rVV10": [-3.9, -4.4, -4.7, -5.0], "rev-vdW-DF2": [-5.2, -5.5, -5.7, -5.8], "optB88-vdW": [-2.0, -2.9, -3.5, -3.9], "HSE06-D3(BJ)": [-2.7, -3.4, -3.9, -4.2], "ωB97M-V": [-3.4, -4.0, -4.4, -4.7], "spread": [3.2, 2.6, 2.2, 1.9]}, "log10_rate_per_site_per_second_if_it_were_the_only_reaction": {"r²SCAN+rVV10": [0.2, -0.3, -0.7, -1.0], "rev-vdW-DF2": [-1.1, -1.4, -1.6, -1.8], "optB88-vdW": [2.1, 1.2, 0.6, 0.2], "HSE06-D3(BJ)": [1.5, 0.7, 0.1, -0.2], "ωB97M-V": [0.7, 0.1, -0.4, -0.7], "spread": [3.2, 2.6, 2.2, 2.0]}}, {"equation": "O–H* + HfCp₂Cl₂ → O–Hf(C₅H₅)Cl₂* + CpH", "vibrations": "calculated and estimated", "over_its_transition_state_from_the_bound_molecule": {"log10_prefactor_per_second_at_250_C": 11.7, "log10_rate_constant_per_second": {"r²SCAN+rVV10": [-1.8, 0.8, 2.6, 3.8], "rev-vdW-DF2": [-1.7, 0.9, 2.6, 3.9], "optB88-vdW": [-0.8, 1.6, 3.2, 4.4], "HSE06-D3(BJ)": [-3.2, -0.4, 1.6, 3.0], "ωB97M-V": [-3.9, -0.9, 1.1, 2.6], "spread": [3.1, 2.5, 2.1, 1.8]}}, "log10_rate_per_site_per_second_if_it_were_the_only_reaction": {"r²SCAN+rVV10": [-6.6, -5.8, -5.3, -4.9], "rev-vdW-DF2": [-7.4, -6.5, -5.9, -5.4], "optB88-vdW": [-3.5, -3.3, -3.2, -3.1], "HSE06-D3(BJ)": [-6.2, -5.5, -5.1, -4.7], "ωB97M-V": [-7.8, -6.8, -6.2, -5.7], "spread": [4.3, 3.5, 3.0, 2.6]}}]}, "run_times": ["placing of the adsorbate's starts, by geometry alone: 8 s on 4 vCPUs (Intel Xeon).", "relaxations with a learned potential, and not DFT, 2 runs (132 atoms): 2 to 43 s each on one shared H100.", "anneals by molecular dynamics, and relaxations with a learned potential, and not DFT, 3 runs (121 to 132 atoms): 20 to 34 s each on one shared H100.", "search for poses with the learned potential PET-MAD-S 1.6.0 and D3 (132 atoms): 1,765 s on 16 vCPUs (AMD EPYC).", "r²SCAN+rVV10 relaxation, with the learned potential PET-MAD choosing the steps, 17 runs (109 to 132 atoms): 41 to 294 s each on 16 vCPUs (AMD EPYC, Intel Xeon).", "r²SCAN+rVV10 single point, with a search for lower electronic states, 22 runs (109 to 132 atoms): 48 to 407 s each on 16 vCPUs (AMD EPYC, Intel Xeon).", "r²SCAN+rVV10 relaxation of a molecule in the DFT code, with the learned potential PET-MAD choosing the steps (23 atoms): 36 s on 16 vCPUs (AMD EPYC).", "r²SCAN+rVV10 single point of a molecule in the DFT code, with a search for lower electronic states (23 atoms): 37 s on 16 vCPUs (AMD EPYC).", "search for the step's paths with the learned potential PET-MAD and D3(BJ), 2 runs (132 atoms): 3,493 to 4,061 s each on 32 vCPUs (AMD EPYC).", "first guesses at the step's saddles with the learned potential PET-MAD and D3(BJ), 2 runs (132 atoms): 397 to 429 s each on 16 vCPUs (AMD EPYC).", "searches for saddles and their ends with a learned potential, and not DFT, 6 runs (132 atoms): 48 to 322 s each on one shared H100.", "turning groups about their bonds, with no energies, 2 runs: 4 s each on 4 vCPUs (AMD EPYC).", "checks of the proposed structures with the learned potential PET-MAD and D3(BJ), 2 runs (132 atoms): 432 to 633 s each on 8 vCPUs (AMD EPYC, Intel Xeon).", "r²SCAN+rVV10 search for saddles and their ends in the DFT code, with the learned potential PET-MAD choosing the steps, 2 runs (132 atoms): 1,043 to 6,285 s each on 32 vCPUs (AMD EPYC, Intel Xeon).", "r²SCAN+rVV10 relaxation of a molecule in the DFT code, with the learned potential PET-MAD choosing the steps, 2 runs (2 to 11 atoms): 41 to 98 s each on 8 vCPUs (Intel Xeon).", "r²SCAN+rVV10 single point of a molecule in the DFT code, with a search for lower electronic states, 2 runs (2 to 11 atoms): 29 to 91 s each on 8 vCPUs (Intel Xeon).", "rev-vdW-DF2 single point, with a search for lower electronic states, 6 runs (109 to 132 atoms): 34 to 141 s each on 16 vCPUs (AMD EPYC, Intel Xeon).", "optB88-vdW single point, with a search for lower electronic states, 6 runs (109 to 132 atoms): 43 to 235 s each on 16 vCPUs (AMD EPYC, Intel Xeon).", "HSE06-D3(BJ) single point, with a search for lower electronic states, 5 runs (121 to 132 atoms): 171 to 757 s each on 16 vCPUs (AMD EPYC, Intel Xeon).", "a run of the DFT code that needed more memory, 3 runs (121 to 132 atoms): 498 to 2,216 s each on 16 vCPUs (AMD EPYC, Intel Xeon).", "ωB97M-V single point, with a search for lower electronic states (130 atoms): 1,853 s on 32 vCPUs (Intel Xeon).", "rev-vdW-DF2 single point of a molecule in the DFT code, with a search for lower electronic states (23 atoms): 25 s on 16 vCPUs (AMD EPYC).", "optB88-vdW single point of a molecule in the DFT code, with a search for lower electronic states (23 atoms): 30 s on 16 vCPUs (AMD EPYC).", "HSE06-D3(BJ) single point of a molecule in the DFT code, with a search for lower electronic states (23 atoms): 10 s on one H200.", "ωB97M-V single point of a molecule in the DFT code, with a search for lower electronic states (23 atoms): 17 s on one H200.", "rev-vdW-DF2 single point of a molecule in the DFT code, with a search for lower electronic states, 2 runs (2 to 11 atoms): 20 to 56 s each on 8 vCPUs (Intel Xeon).", "optB88-vdW single point of a molecule in the DFT code, with a search for lower electronic states, 2 runs (2 to 11 atoms): 20 to 65 s each on 8 vCPUs (Intel Xeon).", "HSE06-D3(BJ) single point of a molecule in the DFT code, with a search for lower electronic states, 2 runs (2 to 11 atoms): 21 to 55 s each on 8 vCPUs (Intel Xeon).", "ωB97M-V single point of a molecule in the DFT code, with a search for lower electronic states, 2 runs (2 to 11 atoms): 50 to 143 s each on 8 vCPUs (Intel Xeon).", "HSE06-D3(BJ) single point, with a search for lower electronic states (109 atoms): 16 s on one H200.", "ωB97M-V single point, with a search for lower electronic states (109 atoms): 32 s on one H200.", "rev-vdW-DF2 single points on 5 structures in the DFT code, with a search for lower electronic states, 2 runs (132 atoms): 244 to 250 s each on 16 vCPUs (AMD EPYC).", "optB88-vdW single points on 5 structures in the DFT code, with a search for lower electronic states, 2 runs (132 atoms): 255 to 268 s each on 16 vCPUs (AMD EPYC).", "HSE06-D3(BJ) single points on 5 structures in the DFT code, with a search for lower electronic states, 2 runs (132 atoms): 938 to 1,254 s each on 16 vCPUs (AMD EPYC).", "ωB97M-V single points on 5 structures in the DFT code, with a search for lower electronic states, 2 runs (132 atoms): 2,157 to 7,342 s each on 32 vCPUs (AMD EPYC, Intel Xeon).", "r²SCAN+rVV10 search for saddles and their ends in the DFT code, with the learned potential PET-MAD choosing the steps, 2 runs (132 atoms): 1,221 to 2,380 s each on 16 vCPUs (AMD EPYC, Intel Xeon).", "ωB97M-V single point, with a search for lower electronic states, 4 runs (121 to 132 atoms): 594 to 1,805 s each on 16 vCPUs (AMD EPYC, Intel Xeon).", "r²SCAN+rVV10 force constants by finite differences in the DFT code, 23 runs (23 to 132 atoms): 55 to 1,692 s each on 16 vCPUs (AMD EPYC, Intel Xeon).", "r²SCAN+rVV10 force constants by finite differences in the DFT code, 2 runs (2 to 11 atoms): 38 to 240 s each on 8 vCPUs (AMD EPYC)."]}